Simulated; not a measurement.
{"formula": "Cs3PuBr6", "space_group": "P2_1/c", "property": "relaxed structure and formation energy", "method": {"name": "r²SCAN+U (U = 1 eV on Pu)", "program": "dft", "known_error": "On 18 oxides and halides of Np and Pu in our tests, each left out of the fit of its elements' energies, it missed measured formation enthalpies by 0.04 eV per atom on average, but, partly against estimated enthalpies, it put some halides 0.05 to 0.27 too low."}, "notes": ["A learned potential took the relaxation's first steps, and DFT finished it. No distortion of lower symmetry was looked for, except any that an order of spins or orbitals brings, so the crystal may be unstable against one.", "The values with spin–orbit coupling rest on a further run, with no atom moved and the spins started along c. All the others leave it out.", "The hull is built from a list of measured and predicted phases of these elements, in the same method. Most of those were relaxed by a learned potential and then loosely by DFT, which in a few left the potential's cell as it was.", "The energies of the metals with a U, and of O₂, F₂ and Cl₂, each have a shift that is fitted to measured formation enthalpies.", "The density takes Pu's mass number as 244.", "A label such as Cs1 counts that element's sites, in the structure's order.", "The formation energy is relative to bcc Cs, Pu's fitted energy and solid Br₂.", "The moments on plutonium are the spins alone, without the orbital moment, which opposes the spin and is usually as large or larger. The real moments on plutonium, and their order, may be quite different, or they may vanish. With five 5f electrons plutonium's real moment is about 1 μB at most, and with six it is zero, so a larger spin here doesn't mean a larger real moment.", "Plutonium has no stable isotope, so this crystal is radioactive.", "The formation energy isn't corrected for spin–orbit coupling.", "In our tests on NpO₂ and PuO₂, the gap in r²SCAN+U was 0.9 to 1.4 eV too narrow (against the measured gaps in McCleskey et al., J. Appl. Phys. 113, 013515, 2013).", "With spin–orbit coupling a gap in r²SCAN+U is usually too narrow, so it needn't be nearer the real one than the gap without.", "r²SCAN+U can choose the wrong magnetic order, or give one to a crystal that really has none."], "caution": "Some of these results are doubtful; see the notes after them.", "structure": {"cell": {"a": 8.365, "b": 9.081, "c": 14.869, "beta": 126.37}, "sites": [["Cs", "2a", 0, 0, 0], ["Cs", "4e", 0.2755, 0.0758, 0.7448], ["Pu", "2d", 0.5, 0, 0.5], ["Br", "4e", 0.1541, 0.0534, 0.2761], ["Br", "4e", 0.2656, 0.6694, 0.0467], ["Br", "4e", 0.4104, 0.2324, 0.0711]], "relaxed_in": "r²SCAN+U (U = 1 eV on Pu)", "before_relaxation": {"source": "a calculated one from the Alexandria database", "space_group": "P2_1/c", "cell": {"a": 8.516, "b": 9.035, "c": 14.826, "beta": 124.68}, "sites": [["Cs", "2a", 0, 0, 0], ["Cs", "4e", 0.2766, 0.0692, 0.7509], ["Pu", "2d", 0.5, 0, 0.5], ["Br", "4e", 0.1638, 0.0492, 0.281], ["Br", "4e", 0.2886, 0.679, 0.0576], ["Br", "4e", 0.4012, 0.2331, 0.0663]]}}, "values": {"formation_energy_eV_per_atom": -2.06, "energy_above_hull_meV_per_atom": 21, "band_gap_eV": 2.04, "gap_is_direct": true, "least_direct_gap_eV": 2.04, "density_g_per_cm3": 4.1, "volume_Å3_per_atom": 45.47, "magnetic_order": "ferromagnetic", "kind_of_order_is_decided_in_this_method": false, "net_moment_μB_per_formula_unit": 5.0, "band_gap_with_spin_orbit_eV": 1.87, "dimensions_of_bonding": 3, "is_polar": false, "nearest_neighbours_Å": {"Pu–Br": 2.87, "Cs–Br": 3.53}, "neighbours": {"Cs1": "6 Br (2 at 3.53, 2 at 3.55 and 2 at 3.61 Å) [CsBr₆ octahedron, angles 82 to 98°]", "Cs2": "8 Br at 3.61 to 4.51 Å [1 more Br at 5.10 Å]", "Pu": "6 Br (2 at 2.87, 2 at 2.88 and 2 at 2.92 Å) [PuBr₆ octahedron]", "Br1": "1 Pu at 2.87 Å and 3 Cs (1 at 3.53, 1 at 3.61 and 1 at 3.63 Å)", "Br2": "1 Pu at 2.88 Å and 4 Cs at 3.55 to 4.09 Å", "Br3": "1 Pu at 2.92 Å and 4 Cs (3 at 3.61 to 3.80 and 1 at 4.51 Å)"}, "lowest_mixture_of_other_formulas": [{"formula": "Cs2PuBr5", "space_group": "Pnma", "share_of_atoms": 0.8, "formation_energy_eV_per_atom": -2.064, "structure_is_from": "Alexandria"}, {"formula": "CsBr", "space_group": "Pm-3m", "share_of_atoms": 0.2, "formation_energy_eV_per_atom": -2.027, "structure_is_from": "the Materials Project"}], "energy_above_that_mixture_meV_per_atom": -3}, "notes_on_the_results": {"notes": ["The crystal lies 21 meV per atom above another structure of this formula, one built by analogy with a form of Cs₃LaBr₆, in space group P2_1/c too but with its atoms arranged differently. That structure has a formation energy of −2.081 eV per atom and 43.0 Å³ per atom, and is listed with 40 atoms in its primitive cell. On its own mesh of k-points, that structure's gap is 2.0 eV in r²SCAN+U (a full calculation may find another magnetic order, and a gap that differs by about 1 eV).", "The magnetic order is undecided, since the lowest states are too close to rank with confidence. The spins lie 8.4 Å or more apart and hardly couple, so they would be paramagnetic at all but the lowest temperatures.", "Occupations of the f shells' natural orbitals, out of 1 for each spin, with U = 1 eV on Pu: Pu, majority 1.00 × 3, 0.99 × 2, 0.07 × 2 and minority 0.04 × 2, 0.03, 0.01 × 3, 0.00. These 5f orbitals are found without spin–orbit coupling, which would mix them, so the real states are combinations of them.", "The electrons with a U may settle in several states, and this is the lowest that a search found in this cell.", "The band gap is direct, at the zone-boundary point k = (0.5, 0, −1). Both edges of the gap belong to the majority spin. The valence bands are as high at Γ, to within 0.01 eV. Here k is in the reciprocal axes of the conventional cell."]}, "run_times": {"relaxation_and_ground_state": ["The learned potential PET-OMat, first guess at the structure, which DFT may not use (20 atoms): 10 s on 4 vCPUs (Intel Xeon).", "r²SCAN+U single point, 5 runs (20 atoms, spin-polarised): from 63 s (8 k-points, light settings) to 13 min (12 k-points) on 4 vCPUs (Intel Xeon), summing to 19 min.", "r²SCAN+U single point, 7 runs (spin-polarised, light settings): from 19 s (20 atoms, 8 k-points) to 74 s (40 atoms, 9 k-points) on 16 vCPUs, summing to 4.8 min.", "r²SCAN+U search for the lowest filling of the orbitals, 2 runs (20 atoms, 4 k-points, spin-polarised, light settings): 82 s to 8.6 min each on 4 vCPUs (Intel Xeon).", "r²SCAN+U relaxation, 4 runs (spin-polarised): from 5.2 min (20 atoms, 54 k-points, 2 steps) to 15 min (20 atoms, 12 k-points, 18 steps) on 16 vCPUs (Intel Xeon), summing to 35 min.", "r²SCAN+U single point with band energies, 3 runs (20 atoms, spin-polarised): from 55 s (8 k-points, bands at 16 k-points) to 3.1 min (48 k-points, bands at 49 k-points) on 16 vCPUs (Intel Xeon), summing to 6.5 min.", "r²SCAN+U+SOC single point with band energies (20 atoms, 8 k-points, bands at 16 k-points): 8.3 min on 16 vCPUs (Intel Xeon).", "r²SCAN+U+SOC single point with band energies (20 atoms, 8 k-points, with a search for the band edges over many further k-points): 22 min on 32 vCPUs (Intel Xeon).", "Together these used 28 vCPU-hours."]}}